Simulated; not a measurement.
{"series": "RuO2*, on the clean faces of conductors", "what_changes": "the face", "about": "These values are gathered from the members' own records, and the series may have further members that aren't given here. A pair of members is compared in the methods that have both. The methods disagree on it if two put it in opposite orders, each by more than any stated margin, and it's otherwise too close to tell if one is within that margin. Signs are counted likewise. A percentage is null where the mean size is within the margin. Agreement between methods doesn't show that they're right.", "quantities": [{"quantity": "the energy of RuO2(g) → RuO2*, in eV", "methods_and_checks": ["Plane-wave PAW DFT. rev-vdW-DF2 made the structures and vibrations, from starts that learned potentials proposed, and r²SCAN+rVV10, optB88-vdW and RPBE are single points on those structures. optB88-vdW is close kin to rev-vdW-DF2, so their agreement shows little, and RPBE has no dispersion, so it binds large fragments too weakly. A star marks what is adsorbed. Each fragment is alone in its cell on a clean face, where a film that grows is crowded and rough. Energies are electronic, with no zero-point energy unless they say so. Against 9 binding energies of H, O and small molecules on Ru, Rh and Ir, derived from measurements, the mean absolute error was 0.33 eV (29% of the mean size) in rev-vdW-DF2, 0.49 (43%) in r²SCAN+rVV10, 0.33 (29%) in optB88-vdW and 0.29 (25%) in RPBE. In rev-vdW-DF2, all of them were too strong. RPBE's error is mostly that of NH₃ and two alkanes, which it binds too weakly or not at all. In rev-vdW-DF2, 7 differences between them of over 0.2 eV (0.61 on average) were 25% off, and 100% had the right sign. So rev-vdW-DF2 missed our pass mark (0.2 eV and 25%, with differences under 50% off and 85% right in sign). Trends between faces are barely tested. No measured case had a halogen, a precursor or a large ligand, or was on Mo or a compound. In all 26 whole reactions that were checked against tabulated enthalpies (of metal halides, carbonyls and RuO₄), all four methods put the way from the gaseous precursor to the film too far uphill, by a mean 1.6 to 1.9 eV a molecule (47% to 57% of the mean size). Their spread doesn't show this error, and how it's shared among the steps is unknown."], "members": [{"member": "CsCl-type RuSi(110)", "note": "It moves an atom of the slab by 1.56 Å, so it doesn't simply lie on the face as that was cut.", "rev-vdW-DF2": -4.96, "r²SCAN+rVV10": -5.26, "optB88-vdW": -5.4, "RPBE": -3.61}, {"member": "Ru(0001)", "rev-vdW-DF2": -5.03, "r²SCAN+rVV10": -5.51, "optB88-vdW": -4.96, "RPBE": -3.54}, {"member": "Ru(10-11)", "rev-vdW-DF2": -6.25, "r²SCAN+rVV10": -6.8, "optB88-vdW": -6.13, "RPBE": -4.76}, {"member": "Ru(10-15)", "rev-vdW-DF2": -6.56, "r²SCAN+rVV10": -7.08, "optB88-vdW": -6.43, "RPBE": -5.17}, {"member": "RuAl(100)", "rev-vdW-DF2": -6.31, "r²SCAN+rVV10": -6.8, "optB88-vdW": -6.43, "RPBE": -5.4}, {"member": "RuAl(110)", "rev-vdW-DF2": -5.28, "r²SCAN+rVV10": -5.75, "optB88-vdW": -5.32, "RPBE": -3.72}], "agreement": {"margin": 0.05, "all methods but RPBE": {"on_each_member's_sign": {"agree": 6, "disagree": 0}, "on_each_pair's_order": {"agree": 11, "disagree": 2, "too_close_to_tell": 2}}, "all methods": {"on_each_member's_sign": {"agree": 6, "disagree": 0}, "on_each_pair's_order": {"agree": 11, "disagree": 3, "too_close_to_tell": 1}}, "r²SCAN+rVV10 against rev-vdW-DF2": {"on_each_member's_sign": {"agree": 6, "disagree": 0}, "on_each_pair's_order": {"agree": 14, "disagree": 0, "too_close_to_tell": 1}, "mean_difference": -0.468, "mean_absolute_difference_as_percent_of_the_mean_size": 8.2, "mean_absolute_difference_in_changes_between_members_as_percent_of_their_mean_size": 11.0}, "optB88-vdW against rev-vdW-DF2": {"on_each_member's_sign": {"agree": 6, "disagree": 0}, "on_each_pair's_order": {"agree": 12, "disagree": 2, "too_close_to_tell": 1}, "mean_difference": -0.0467, "mean_absolute_difference_as_percent_of_the_mean_size": 2.7, "mean_absolute_difference_in_changes_between_members_as_percent_of_their_mean_size": 28.7}, "RPBE against rev-vdW-DF2": {"on_each_member's_sign": {"agree": 6, "disagree": 0}, "on_each_pair's_order": {"agree": 13, "disagree": 2}, "mean_difference": 1.36, "mean_absolute_difference_as_percent_of_the_mean_size": 23.8, "mean_absolute_difference_in_changes_between_members_as_percent_of_their_mean_size": 29.4}}}]}